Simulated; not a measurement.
{"formula": "La2Cu5Al5", "space_group": "Pmmm", "property": "Bader charges", "method": {"name": "r²SCAN, with Bader's analysis of the density", "program": "our DFT code", "known_error": "In our tests on over 100 crystals, our DFT code's and VASP's mean charges of an element differed by 0.01 e in the median, and by about 0.3 e at most, in perchlorates, where our DFT code's match a calculation with all the electrons."}, "notes": ["Sites are numbered by element in the order of the structure's list, and are given only where an element's atoms differ by 0.05 e or more.", "A Bader charge is not an oxidation state: in a salt it's usually smaller, and in an alloy it also counts how the atoms share the space.", "Our own script averages the atoms' charges, and gives any maximum of the density on a bond between two like atoms of a non-metal or metalloid to those atoms.", "Electrons between the atoms, as in an electride, count as an atom's unless the density has a maximum there."], "structure": {"cell": {"a": 4.145, "b": 5.405, "c": 9.239}, "sites": [["La", "1a", 0, 0, 0], ["La", "1g", 0, 0.5, 0.5], ["Cu", "1d", 0.5, 0, 0.5], ["Cu", "2q", 0, 0, 0.3376], ["Cu", "2r", 0, 0.5, 0.1671], ["Al", "1f", 0.5, 0.5, 0], ["Al", "4v", 0.5, 0.2484, 0.2593]], "relaxed_in": "r²SCAN", "starting_structure": "a calculated one from the Alexandria database"}, "values": {"mean_charges_e": {"La": 1.41, "Cu": -1.1, "Al": 0.53}, "charges_of_unlike_sites_e": {"Cu1": -0.85, "Cu2": -0.98, "Cu3": -1.34, "Al1": 0.39, "Al2": 0.57}, "mean_basin_volumes_Å3": {"La": 21.6, "Cu": 18.4, "Al": 14.4}}, "ground_state": {"method": "r²SCAN", "program": "our DFT code", "energy_above_hull_meV_per_atom": 0, "magnetic_order": "none"}, "run_times": {"this_property": ["Our DFT code, r²SCAN single point with Bader charges (12 atoms, 432 k-points): 15 s on 16 vCPUs (AMD EPYC)."]}}